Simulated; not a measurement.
{"formula": "Mg2Pb", "space_group": "Fm-3m", "property": "lattice thermal conductivity", "of": {"temperature_K": 600}, "method": {"name": "the phonons' Boltzmann equation with three-phonon, four-phonon and isotope scattering, and wave-like tunnelling between branches, on forces from r²SCAN", "program": "The DFT code, phono3py 4.13 and FourPhonon 1.3, with our own scripts for the force constants", "known_error": "In our tests near 300 K, some in PBEsol, crystals that were too anharmonic for this method or had imaginary modes came out at 0.3 to 4 times the measured value."}, "notes": ["Wavevectors q are in the reciprocal axes of the conventional cell.", "The vibrations are calculated without spin–orbit coupling, which can shift them with such heavy atoms.", "The remaining notes are on the crystal's structure and ground state.", "Without spin–orbit coupling, the gap in r²SCAN of a compound of Pb, Bi or Po can be far wider than the real one, as it is in PbTe and Bi₂Te₃.", "With spin–orbit coupling a gap in r²SCAN is usually too narrow, so it needn't be nearer the real one than the gap without."], "caution": "Some of these results are doubtful; see the notes after them.", "structure": {"cell": {"a": 6.83}, "sites": [["Mg", "8c", 0.25, 0.25, 0.25], ["Pb", "4a", 0, 0, 0]], "relaxed_in": "r²SCAN", "starting_structure": "a measured one from the Crystallography Open Database"}, "values": {"conductivity_W_per_m_K": null}, "ground_state": {"method": "r²SCAN", "program": "dft", "energy_above_hull_meV_per_atom": 0, "magnetic_order": "none"}, "notes_on_the_results": {"notes": ["The conductivity isn't settled, since in displacements as large as thermal motion's at 600 K the cubic forces are 34.0% of the harmonic ones, and we trust force constants of the lattice at rest only up to 30%. Its phonons' widths are on average 3.0% of their frequencies. The fitted force constants give no imaginary phonon.", "The solution itself came to 3.25 W/(m K), as a mean over directions. That and the figures below may be far off, and count as no values. In our tests, crystals that were too anharmonic mostly came out at 0.4 to 0.9 times their measured conductivities, but CuI at 4 times. The force constants were fitted to the forces in 70 randomly displaced supercells, without the long-range forces of Born charges, for which the crystal's gap in r²SCAN is too narrow.", "The heat capacity is 1.54 MJ/(m³ K). In displacements as large as classical thermal motion's, the cubic forces are 34% of the harmonic ones. The strongest bonds set that figure, which says little of a loosely held atom. Over all the modes, most of which carry little heat, the phonons' widths are on average 3.0% of their frequencies. Four-phonon collisions make 22% of the scattering of those that carry the heat.", "Half of the heat is carried by phonons below 52 cm⁻¹, and nine tenths below 179, in a spectrum that reaches 285 and whose widest gap runs from 88 to 148. Half is carried by free paths of over 13 nm, in modes that hold 3.8% of the heat capacity. Half is carried by phonons that are faster than 1.8 km/s, and half by those that live longer than 9.3 ps. These medians follow whichever modes still carry the heat, so more scattering can raise them.", "By frequency, in steps of 20 cm⁻¹ from zero, the shares of the heat are 9, 26, 30, 19, 1, 0, 0, 1, 5 and 6%, with 4% above 200. By branch, counted from the lowest at each wavevector, the first 6 carry 24, 34, 26, 2, 3 and 5%, and the other 3 together 5%.", "These are the 8 modes with the largest shares of the heat on this mesh of 4,913 wavevectors, each with its number of equivalent wavevectors, its frequency, speed and lifetime, and their joint share: branch 3 at q = (1/17, 1/17, 1/17), ×8, 20 cm⁻¹, 4.0 km/s, 58 ps, 4.6%; branch 2 at q = (1/17, 1/17, 1/17), ×8, 11 cm⁻¹, 2.2 km/s, 100 ps, 2.5%; branch 1 at q = (1/17, 1/17, 1/17), ×8, 11 cm⁻¹, 2.2 km/s, 100 ps, 2.5%; branch 3 at q = (2/17, 0, 0), ×6, 22 cm⁻¹, 3.7 km/s, 50 ps, 2.3%; branch 3 at q = (3/17, 1/17, 1/17), ×24, 36 cm⁻¹, 3.5 km/s, 17 ps, 2.2%; branch 3 at q = (2/17, 2/17, 0), ×12, 31 cm⁻¹, 3.5 km/s, 24 ps, 1.7%; branch 2 at q = (3/17, 1/17, 1/17), ×24, 22 cm⁻¹, 2.2 km/s, 29 ps, 1.5%; branch 1 at q = (3/17, 1/17, 1/17), ×24, 22 cm⁻¹, 2.0 km/s, 32 ps, 1.4%. The modes nearest Γ also stand for the longer waves that the mesh misses, so their shares, and those of the lowest frequencies, depend on the mesh. The four-phonon rates are sampled at random, so the lifetime and share of a mode that is scattered mostly that way can be far off.", "It would be 29% higher without four-phonon scattering, 1% higher with one isotope of each element, and 2% higher by relaxation times. Tunnelling between modes gives 5% of it, or 0.17 W/(m K), which is left out of the shares of the heat above. Our own correction for the longest sound waves, which phono3py's mesh samples poorly, gives 7% of the conductivity. In grains of 100 nm, whose walls scatter every phonon, it is 2.51 W/(m K), or 77% as much. That includes 0.17 W/(m K) of tunnelling, which was calculated again with the walls' scattering added to the modes' widths. Of the heat in those grains, tunnelling aside, half is carried below 56 cm⁻¹ and nine tenths below 185, and the lowest three branches carry 80%. Tunnelling isn't calculated again for the mean values without four-phonon scattering and with one isotope of each element, but is held at 0.17 W/(m K).", "By the fitted force constants, the lowest optical mode at Γ is 177 cm⁻¹, with 81% of its kinetic energy on Mg and 19% on Pb; and the lowest mode of the waves that double the cell, at L, is 41 cm⁻¹, moving the atoms mostly across the wavevector, with 87% of its kinetic energy on Pb and 13% on Mg. A mode can be low because its atoms are heavy, so these shares needn't show which atom is held most loosely.", "A separate calculation of its harmonic spectrum, by frozen waves, found no imaginary mode at its own wavevectors.", "The remaining notes are on the crystal's structure and ground state.", "Spin–orbit coupling takes the ground state's density of states at the Fermi level from 0.00 to 0.05 per eV per atom."]}, "run_times": {"this_property": ["Drawing of randomly displaced supercells: 1 s on 4 vCPUs (Intel Xeon).", "r²SCAN single point, 68 runs: from 9 s (18 atoms, 36 k-points) to 40 s (30 atoms, 4×4×4 k-mesh) on 16 vCPUs, summing to 19 min.", "r²SCAN single point, 6 runs: from 19 s (18 atoms, 30 k-points) to 29 s (21 atoms, 25 k-points) on 4 vCPUs (AMD EPYC), summing to 2.2 min.", "phono3py and FourPhonon, phonon Boltzmann transport with three-phonon scattering and randomly sampled four-phonon processes, after a fit of force constants to given forces (3 atoms, 4,913 three-phonon q-points): 1.8 min on 16 vCPUs (AMD EPYC).", "Together these used 5.6 vCPU-hours."]}}